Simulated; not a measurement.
{"formula": "Hg3Te2Cl2", "space_group": "I2_13", "property": "pair of antisites", "of": {"defect": "Hg and Te on each other's sites", "charge": 0}, "method": {"name": "r²SCAN+rVV10 supercell, relaxed in a fixed cell", "program": "dft", "known_error": "It wasn't checked against measurement; in our tests larger cells changed it by up to 0.52 eV, and may change it by more where the two atoms aren't neighbours or leave their sites."}, "notes": ["Two nearby atoms of unlike elements, from among Hg and Te, were exchanged in a supercell of 70 atoms that repeats every 13.2 Å, and all atoms were relaxed in the fixed cell.", "Only the neutral defect was calculated, though in a crystal with a gap a charged one may cost less.", "The values leave out spin–orbit coupling.", "The remaining notes are on the crystal's structure and ground state.", "The gap in r²SCAN+rVV10 is typically 20 to 30% too narrow, by our tests."], "caution": "Some of these results are doubtful; see the notes after them.", "values": {"energy_to_exchange_two_nearby_atoms_eV": 2.52}, "structure": {"cell": {"a": 9.312}, "sites": [["Hg", "12b", 0.3129, 0, 0.25], ["Te", "8a", 0.2861, 0.2861, 0.2861], ["Cl", "8a", 0.0272, 0.0272, 0.0272]], "relaxed_in": "r²SCAN+rVV10", "starting_structure": "a measured one from the Crystallography Open Database"}, "ground_state": {"method": "r²SCAN+rVV10", "program": "dft", "energy_above_hull_meV_per_atom": 0, "magnetic_order": "none"}, "notes_on_the_results": {"notes": ["The pair is Hg–Te (2.70 Å), whose exchange takes 2.52 eV.", "The mean distance to the atoms that were nearest to each site goes from 2.84 to 2.85 Å with Te on Hg's site (1 Hg, 1 Te and 2 Cl, which end at 2.57 to 3.43 Å) and from 2.70 to 2.92 Å with Hg on Te's site (1 Te and 2 Hg, which end at 2.66 to 3.43 Å). Those atoms are each site's nearest before the swap, and needn't be so afterwards. The distances that shorten by 0.4 Å or more, to under 3.6 Å, are 1 Cl–Te from 2.99 to 2.57 Å, 1 Cl–Hg from 3.89 to 2.85 Å and 2 Te–Te from 4.25 to 3.58 Å. In all, 1 Te and 1 Cl move by 0.9 to 1.0 Å.", "The crystal's gap in r²SCAN+rVV10 is 2.09 eV, and the swap leaves 2.0 electrons in it, about 0.6 eV above the valence band, and 2.0 electrons in it, about 1.2 eV above the valence band.", "One Cl lies 8.1 Å away, about as far as the supercell reaches, yet its bond to one Hg, which is 6.8 Å from the defect, goes from 2.99 to 2.85 Å. So the distortion may be that of the defect and its copies together, and a lone one's may differ. A learned potential (PET-OMat) gave DFT its first guess, and found no other low minimum by pushing the atoms around this pair, leaving aside any in which it goes back.", "The remaining notes are on the crystal's structure and ground state.", "An estimate puts this formula's other structure higher. It rests on a stored DFT result in the DFT code's r²SCAN, shifted by a fit to the scale of the DFT code's r²SCAN+rVV10. Only the shift depends on a structure that a learned potential relaxed."]}, "run_times": {"this_property": ["The learned potential PET-OMat, relaxations of a supercell with an antisite pair (70 atoms, 1 defect position): 62 s on 16 vCPUs (AMD EPYC).", "r²SCAN+rVV10 relaxation in a fixed cell, 2 runs (70 atoms, 4 k-points, 8 steps): 1.9 min each on 16 vCPUs (Intel Xeon).", "r²SCAN+rVV10 single point, 4 runs (70 atoms): from 54 s (2×2×2 k-mesh) to 73 s (4 k-points, spin-polarised) on 16 vCPUs (Intel Xeon), summing to 4.1 min.", "r²SCAN+rVV10 single point, 2 runs (14 atoms): 13 s (20 k-points) and 22 s (40 k-points) on 4 vCPUs (Intel Xeon).", "Together these used 2.4 vCPU-hours.", "Its runs, timed or not, include those on the perfect crystal."]}}